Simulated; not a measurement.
{"subject": "Diffusion of one W adatom on Au(111) under 1.5% of biaxial tension", "series": ["Adatoms on Au(111) under 1.5% of biaxial tension, in which the adatom changes", "W adatoms on Au(111), under strain, in which the biaxial strain changes"], "substrate": "The cell has Au₆₄ and one adatom, in 11.77 × 11.77 Å at 60°, and is 22.6 Å high. It was cut from the fcc crystal (a = 4.101 Å in r²SCAN+rVV10), with close-packed rows along x, and its lowest 32 atoms are held. The clean slab was relaxed in each semilocal method, also from one random shake, which found nothing lower by over 0.02 eV. No other reconstruction was tried, whatever the real face does.", "method": {"r²SCAN+rVV10": "Plane-wave PAW in the DFT code, with a cutoff of 450 eV (the middle of a smooth one), 3 × 3 k-points centred on Γ, Gaussian smearing of 0.15 eV extrapolated to zero, and a dipole correction. Spin is collinear, with a free moment. Each site and saddle is converged to 0.03 eV/Å on DFT's own forces, and each saddle's DFT curvature along its path is negative or nearly zero, unless a doubt says otherwise. Forces had an SCF tolerance of 1e-6 eV an atom, which is looser than the default. Each energy had the default, and the program's search for lower electronic states.", "PBEsol": "Converged in the same way at its own lattice constant (-0.4%), with a cutoff of 420 eV. r²SCAN+rVV10's points didn't give its barriers, so it had a search of its own, from those paths.", "RPBE": "Converged in the same way at its own lattice constant (+2.4%), with a cutoff of 420 eV. r²SCAN+rVV10's points didn't give its barriers, so it had a search of its own, from those paths.", "search": "The learned potential PET-MAD-S v1.6.0 and then PET-OMat-S v1.0.0, corrected to this case's 22 r²SCAN+rVV10 points, proposed the structures. From 6 unlike places it found 2 sites and traced 1 path between sites, and 4 exchanges with one surface atom, of which DFT followed the lowest if it came within about 0.6 eV of the hops. Every energy here is DFT's, but which sites a saddle joins, and the stability of each point in other directions, rest on that corrected potential.", "left_out": "The energies have no zero-point or thermal part, and no spin–orbit coupling. The cell is neutral, and the surface has no defects but those named."}, "known_errors": ["No measurement on a strained, capped, alloyed or partly covered metal was compared. Against 87 measured barriers on flat faces, mostly of metals, r²SCAN+rVV10's median error is 26% (0.08 eV), more often too high than too low, which misses our mark of 20%. Between cases that share an adatom or a substrate and differ by over 0.1 eV, it has the right order in 169 of 186 pairs, with a mean error of 47% of the mean difference. The measurements have errors too, and those of different laboratories sometimes differ severalfold. On the 67 that all three have, the median errors are 25% in r²SCAN+rVV10, 26% in PBEsol and 19% in RPBE.", "Against 26 measured adsorption energies of metal atoms, nearly all on metals, r²SCAN+rVV10's median error is 26% (0.53 eV; always guessing the measured median gives 15%), and it binds too strongly in 21. That misses our mark of 10%.", "A harder search from other starts, begun on another potential, was made for 24 random cases of this sort. It changed none of 31 barriers by over 0.03 eV, and 2 more had a value in only one of the searches. Rearranged structures are only met by chance, and it met one over 0.1 eV below the usual search's lowest in 1 of those cases. In one its lowest site was 1.6 eV (20%) higher.", "In 15 random cases on flat metals, two more layers with a finer k-mesh and more vacuum changed barriers by a mean of 0.01 eV (2% of their mean size) and at most 0.03 eV, and adsorption energies by a mean of 0.04 eV (1% or less of their mean size) and at most 0.14 eV. In 1 case the larger cell gave no barrier. In one more the two cells' lowest sites were unlike structures, 2.8 eV apart.", "In 11 random cases on flat metals, a wider cell changed barriers by a mean of 0.01 eV (3% of their mean size) and at most 0.07 eV, and adsorption energies by a mean of 0.04 eV (1% of their mean size) and at most 0.11 eV. In one more the two cells' lowest sites were unlike structures, 1.1 eV apart."], "meanings": "An adsorption energy is from the clean slab and the free atom, and is negative where the atom binds. A barrier for hopping is the highest saddle on the lowest route that was found from the adatom's lowest site to a copy of it, less that site's energy. A structure counts as rearranged, and not as a site, if an atom of the slab has left its place, or if the adatom lies over 2 Å below where it would touch the slab from above (by covalent radii). In an exchange the adatom takes a surface atom's place, and that atom becomes the adatom. Its barrier also counts from the lowest site.", "doubts": ["Some of these results are doubtful; see the notes after them."], "energies_eV": {"barrier for hopping, in the easiest direction": {"r²SCAN+rVV10": 0.092, "PBEsol": 0.138, "RPBE": 0.103}, "barrier for exchange with a surface atom": {"r²SCAN+rVV10": 0.229, "PBEsol": 0.244, "RPBE": 0.078}, "adsorption energy": {"r²SCAN+rVV10": -3.254, "PBEsol": -3.837, "RPBE": -2.811}, "energy after an exchange, from the adatom's lowest site": {"r²SCAN+rVV10": -1.915}, "adsorption energy in the rearranged structure": {"r²SCAN+rVV10": -5.17}}, "agreement_between_methods": ["The barrier for hopping spans 0.046 eV among these 3 methods, or 41% of their mean size.", "The adsorption energy spans 1.026 eV among these 3 methods, or 31% of their mean size.", "Of the easiest hop and exchange, the easiest hop is lower in r²SCAN+rVV10 and PBEsol, while exchange is lower in RPBE.", "They agree on the sign of each energy that more than one of them gives."], "rates_per_second": {"about": "At 25, 100, 250 and 400 °C, for crossing one copy of that saddle from the site that its barrier counts from, by transition-state theory with no tunnelling or recrossing. Every method takes r²SCAN+rVV10's prefactors, which treat the adatom alone, on a held slab, as a quantum harmonic oscillator. The prefactors haven't been checked against measurements, and an error of 0.1 eV in a barrier changes a rate 49-fold at 25 °C and 5.6-fold at 400 °C.", "hopping, in the easiest direction": {"prefactor": "2.4e12, 2.4e12, 2.4e12, 2.4e12 (from vibrations of 2.9, 2.9 and 3.0 THz at the site, and 3.2 and 3.3 THz across the saddle)", "note": "The barrier is under 3 kT from 100 °C in r²SCAN+rVV10, and from 250 °C in RPBE, and from 400 °C in PBEsol. The motion is then no longer by separate hops, and the rate is only a scale.", "r²SCAN+rVV10": "6.6e10, 1.4e11, 3.1e11, 4.8e11", "PBEsol": "1.1e10, 3.2e10, 1.1e11, 2.2e11", "RPBE": "4.3e10, 9.6e10, 2.4e11, 4.0e11", "fastest_over_slowest": "6, 4.2, 2.8, 2.2"}, "exchange with a surface atom": {"prefactor": "2.4e12, 2.4e12, 2.4e12, 2.4e12 (assumed to be that for hopping in the easiest direction, so these rates may be tenfold off or more)", "note": "The barrier is under 3 kT from 100 °C in RPBE. The motion is then no longer by separate hops, and the rate is only a scale.", "r²SCAN+rVV10": "3.2e8, 1.9e9, 1.5e10, 4.6e10", "PBEsol": "1.8e8, 1.2e9, 1.1e10, 3.5e10", "RPBE": "1.1e11, 2.1e11, 4.2e11, 6.2e11", "fastest_over_slowest": "6.4e2, 1.7e2, 40, 17"}}, "routes_in_r²SCAN+rVV10": {"barrier for hopping, in the easiest direction": "Routes of this height span the whole plane. On the corrected potential one of them has 2 moves, of 1.7 and 1.7 Å, and advances by (-1.5, 2.5) Å.", "barrier for exchange with a surface atom": "On the corrected potential the Au atom that is pushed out ends 3.0 Å from where the adatom was."}, "sites_and_saddles_in_r²SCAN+rVV10": {"lowest site": {"place": "an fcc hollow (above no atom of the second layer)", "nearest_neighbours_A": "3 Au at 2.57", "height_over_the_clean_slab's_outermost_atom_A": 1.68, "most_displaced_atom_of_the_slab": "Au, by 0.35 Å", "adatom's_Bader_charge_e": 0.78, "adatom's_Hirshfeld_moment_muB": 3.21, "cell's_moment_muB": 3.98, "change_in_the_work_function_eV": -0.36, "atoms_around_the_adatom_A": "W 0.00 0.00 0.00; Au -1.76 -1.01 -1.57; Au 1.76 -1.01 -1.57; Au 0.00 2.03 -1.57; Au 0.00 -3.37 -1.65; Au 2.92 1.69 -1.65; Au -2.92 1.69 -1.65"}, "saddle of the hop": {"energy_over_the_lowest_site_eV": 0.092, "place": "a bridge", "nearest_neighbours_A": "2 Au at 2.56, 1 Au at 2.85, 1 Au at 2.87", "height_over_the_clean_slab's_outermost_atom_A": 1.76, "most_displaced_atom_of_the_slab": "Au, by 0.37 Å", "adatom's_Bader_charge_e": 0.73, "adatom's_Hirshfeld_moment_muB": 3.42, "cell's_moment_muB": 4.17, "change_in_the_work_function_eV": -0.4, "adatom's_rough_share_of_the_motion_along_the_path": 0.67, "atoms_around_the_adatom_A": "W 0.00 0.00 0.00; Au 0.95 1.58 -1.77; Au -0.89 -1.61 -1.77; Au -2.06 1.19 -1.57; Au 2.08 -1.20 -1.57; Au -0.69 0.40 -4.02"}, "saddle of the exchange": {"energy_over_the_lowest_site_eV": 0.229, "nearest_neighbours_A": "1 Au at 2.47, 2 Au at 2.53", "height_over_the_clean_slab's_outermost_atom_A": 1.39, "most_displaced_atom_of_the_slab": "Au, by 1.48 Å, with its neighbours 1 W at 2.47, 2 Au at 2.63 Å", "adatom's_Bader_charge_e": 0.96, "adatom's_Hirshfeld_moment_muB": 2.72, "cell's_moment_muB": 3.45, "change_in_the_work_function_eV": -0.14, "adatom's_rough_share_of_the_motion_along_the_path": 0.24, "atoms_around_the_adatom_A": "W 0.00 0.00 0.00; Au -2.11 -1.24 -0.33; Au 0.20 2.11 -1.37; Au 1.93 -0.88 -1.37; Au -2.57 1.53 -1.24; Au 0.07 -3.02 -1.25; Au 3.17 1.82 -1.41; Au -1.21 0.93 -3.67; Au 0.20 -1.53 -3.67; Au 1.67 0.96 -3.68"}, "end of the exchange": {"energy_over_the_lowest_site_eV": -1.915, "nearest_neighbours_A": "1 Au at 2.55, 2 Au at 2.75, 3 Au at 2.77, 2 Au at 2.85", "height_over_the_clean_slab's_outermost_atom_A": -0.14, "most_displaced_atom_of_the_slab": "Au, by 2.37 Å, with its neighbours 1 W at 2.55, 2 Au at 2.76 Å", "place": "in the place of the atom that it pushed out", "adatom's_Bader_charge_e": 1.22, "adatom's_Hirshfeld_moment_muB": 1.38, "cell's_moment_muB": 1.91, "change_in_the_work_function_eV": -0.15, "atoms_around_the_adatom_A": "W 0.00 0.00 0.00; Au 1.26 -0.73 2.09; Au 0.11 1.65 -2.19; Au -1.37 -0.92 -2.19; Au 1.54 -0.89 -2.12; Au -1.34 2.42 0.21; Au -2.76 -0.05 0.21; Au -1.31 -2.52 0.21; Au 1.53 2.39 0.21; Au 3.11 -0.02 0.17; Au 1.57 -2.69 0.16; Au -2.85 1.64 -2.18; Au 3.06 1.65 -2.18; Au 0.10 -3.48 -2.18"}, "other site 1": {"energy_over_the_lowest_site_eV": 0.005, "place": "an hcp hollow (above an atom of the second layer)", "nearest_neighbours_A": "3 Au at 2.55", "height_over_the_clean_slab's_outermost_atom_A": 1.57, "most_displaced_atom_of_the_slab": "Au, by 0.39 Å", "adatom's_Bader_charge_e": 0.81, "adatom's_Hirshfeld_moment_muB": 3.13, "cell's_moment_muB": 3.96, "change_in_the_work_function_eV": -0.27, "atoms_around_the_adatom_A": "W 0.00 0.00 0.00; Au 1.79 1.04 -1.48; Au 0.00 -2.07 -1.48; Au -1.80 1.04 -1.48; Au 2.92 -1.69 -1.53; Au 0.00 3.38 -1.53; Au -2.93 -1.69 -1.54; Au 0.00 0.00 -3.75"}}, "in_the_other_searches": {"PBEsol": {"lowest site": {"place": "an hcp hollow (above an atom of the second layer)", "nearest_neighbours_A": "3 Au at 2.48", "size_of_the_adatom's_moment_muB": 2.23}, "saddle of the easiest hop": {"place": "a bridge", "nearest_neighbours_A": "2 Au at 2.50, 1 Au at 2.72, 1 Au at 2.83", "size_of_the_adatom's_moment_muB": 2.61}}, "RPBE": {"lowest site": {"place": "an hcp hollow (above an atom of the second layer)", "nearest_neighbours_A": "3 Au at 2.55", "size_of_the_adatom's_moment_muB": 2.76}, "saddle of the easiest hop": {"place": "a bridge", "nearest_neighbours_A": "2 Au at 2.58, 1 Au at 2.81, 1 Au at 2.84", "size_of_the_adatom's_moment_muB": 3.07}}}, "clean_surface": {"work_function_eV": {"r²SCAN+rVV10": 5.15, "PBEsol": 5.2, "RPBE": 4.91}, "top_layer's_d_band_centre_from_the_Fermi_level_eV": {"r²SCAN+rVV10": {"Au": -3.66}}}, "free_atom": {"moment_muB": {"r²SCAN+rVV10": 6.0, "PBEsol": 6.0, "RPBE": 6.0}, "note": "Each is that method's lowest state, while the real atom has 4 unpaired electrons (by ASE's table)."}, "notes_on_the_results": {"doubts": ["The search met a structure in which the atom has gone beneath the surface, or displaced or reacted with its atoms, and which is 1.92 eV lower in r²SCAN+rVV10, 2.38 eV lower in PBEsol and 2.10 eV lower in RPBE. So any barriers are those of a metastable adatom. In r²SCAN+rVV10 that structure is the exchange's end.", "The separate search in RPBE gave a lower barrier for exchange with a surface atom. Its saddle isn't quite r²SCAN+rVV10's, so the difference may be a missed path's, and not the functional's."]}, "run_times": ["r²SCAN+rVV10 relaxation of a bulk metal in the DFT code (1 atoms): 8 s on 8 vCPUs (AMD EPYC).", "r²SCAN+rVV10 relaxation of a clean slab (64 atoms): 347 s on 16 vCPUs (AMD EPYC).", "search for sites and paths on the learned potential PET-MAD-S v1.6.0 (65 atoms): 194 s on 8 vCPUs (AMD EPYC).", "r²SCAN+rVV10 single points that steer the search in the DFT code, 5 runs (65 atoms): 149 to 296 s each on 16 vCPUs (AMD EPYC, AMD EPYC 9755, Intel Xeon, Intel Xeon 6975P-C).", "search for sites and paths on the learned potential PET-OMat-S v1.0.0, corrected to the DFT points so far, 27 runs (65 atoms): 99 to 326 s each on 8 vCPUs (AMD EPYC, Intel Xeon).", "r²SCAN+rVV10 points that settle a minimum, and its search for lower states, in the DFT code, 4 runs (65 atoms): 373 to 591 s each on 16 vCPUs (AMD EPYC, Intel Xeon).", "r²SCAN+rVV10 points that settle a saddle, and its search for lower states, in the DFT code, 3 runs (65 atoms): 490 to 723 s each on 16 vCPUs (AMD EPYC).", "r²SCAN+rVV10 single point of a clean slab, with the search for lower states, in the DFT code (64 atoms): 704 s on 16 vCPUs (Intel Xeon).", "r²SCAN+rVV10 states of a free atom in the DFT code (1 atoms): 31 s on 8 vCPUs (AMD EPYC).", "r²SCAN+rVV10 single points for the adatom's vibrations in the DFT code, 2 runs (65 atoms): 816 to 981 s each on 16 vCPUs (AMD EPYC 9755, Intel Xeon).", "PBEsol relaxation of a bulk metal in the DFT code (1 atoms): 7 s on 8 vCPUs (AMD EPYC).", "PBEsol relaxation of a clean slab, 2 runs (64 atoms): 46 to 258 s each on 16 vCPUs (AMD EPYC, Intel Xeon).", "PBEsol single point of a clean slab, with the search for lower states, in the DFT code (64 atoms): 450 s on 16 vCPUs (Intel Xeon).", "PBEsol states of a free atom in the DFT code (1 atoms): 13 s on 8 vCPUs (AMD EPYC).", "PBEsol points that settle a minimum, and its search for lower states, in the DFT code, 3 runs (65 atoms): 349 to 448 s each on 16 vCPUs (AMD EPYC, Intel Xeon).", "PBEsol points that settle a saddle, and its search for lower states, in the DFT code, 2 runs (65 atoms): 373 to 525 s each on 16 vCPUs (AMD EPYC).", "PBEsol single points that steer the search in the DFT code, 2 runs (65 atoms): 107 to 208 s each on 16 vCPUs (AMD EPYC, Intel Xeon).", "RPBE relaxation of a bulk metal in the DFT code (1 atoms): 7 s on 8 vCPUs (AMD EPYC).", "RPBE relaxation of a clean slab, 2 runs (64 atoms): 29 to 276 s each on 16 vCPUs (AMD EPYC).", "RPBE single point of a clean slab, with the search for lower states, in the DFT code (64 atoms): 349 s on 16 vCPUs (AMD EPYC).", "RPBE states of a free atom in the DFT code (1 atoms): 13 s on 8 vCPUs (AMD EPYC).", "RPBE points that settle a minimum, and its search for lower states, in the DFT code, 4 runs (65 atoms): 239 to 478 s each on 16 vCPUs (AMD EPYC, Intel Xeon).", "RPBE points that settle a saddle, and its search for lower states, in the DFT code, 4 runs (65 atoms): 354 to 485 s each on 16 vCPUs (AMD EPYC, Intel Xeon).", "RPBE single points that steer the search in the DFT code (65 atoms): 260 s on 16 vCPUs (Intel Xeon 6975P-C).", "PBEsol points that settle a saddle, and its search for lower states, in the DFT code, 2 runs (65 atoms): 29 to 34 s each on one H100.", "PBEsol single points that steer the search in the DFT code, 2 runs (65 atoms): 10 to 13 s each on one H100.", "PBEsol points that settle a minimum, and its search for lower states, in the DFT code, 2 runs (65 atoms): 30 to 34 s each on one H100.", "RPBE points that settle a saddle, and its search for lower states, in the DFT code, 2 runs (65 atoms): 35 to 36 s each on one H100.", "RPBE single points that steer the search in the DFT code, 2 runs (65 atoms): 14 s each on one H100.", "RPBE points that settle a minimum, and its search for lower states, in the DFT code, 2 runs (65 atoms): 35 s each on one H100."]}